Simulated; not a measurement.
{"formula": "Zr4In2N", "space_group": "I4_1/amd", "property": "relaxed structure and formation energy", "method": {"name": "r²SCAN", "program": "dft", "known_error": "On alloys and other crystals with few anions or none in our tests, it missed measured formation enthalpies by 0.05 eV per atom and volumes by 1.5% on average. Its competing phases and elements may have used one too. Put on one zero, their energies agreed within 0.13 meV per atom in nine of ten, but about one magnetic run in fifty ended in another state."}, "notes": ["A learned potential took the relaxation's first steps, and DFT finished it. No distortion of lower symmetry was looked for, except any that an order of spins or orbitals brings, so the crystal may be unstable against one.", "The hull is built from a list of measured and predicted phases of these elements, in the same method. Most of those were relaxed by a learned potential and then loosely by DFT, which in a few left the potential's cell as it was.", "In our tests the cohesive energies of 22 transition metals missed by 0.4 eV per atom on average, and a compound carries its elements' errors in proportion.", "The states at the Fermi level are averaged over about 0.1 eV.", "A label such as Zr1 counts that element's sites, in the structure's order.", "The formation energy is relative to ω-Zr (lower in r²SCAN than its usual form), tetragonal In and N₂ molecules.", "Our list of phases has no other structure of this formula, so none was compared."], "structure": {"origin_choice": 2, "cell": {"a": 4.411, "c": 28.132}, "sites": [["Zr", "8e", 0, 0.25, 0.1235], ["Zr", "8e", 0, 0.25, 0.792], ["In", "8e", 0, 0.25, 0.294], ["N", "4a", 0, 0.75, 0.125]], "relaxed_in": "r²SCAN", "before_relaxation": {"source": "a calculated one, made by putting other elements into a structure from the Materials Project or the Crystallography Open Database and relaxing it with the learned potential PET-OMat", "space_group": "I4_1/amd", "origin_choice": 2, "cell": {"a": 4.446, "c": 27.84}, "sites": [["Zr", "8e", 0, 0.25, 0.1221], ["Zr", "8e", 0, 0.25, 0.7914], ["In", "8e", 0, 0.25, 0.2938], ["N", "4a", 0, 0.75, 0.125]]}}, "values": {"formation_energy_eV_per_atom": -0.829, "energy_above_hull_meV_per_atom": 52, "cohesive_energy_eV_per_atom": 5.45, "band_gap_eV": 0.0, "states_at_fermi_level_per_eV_per_atom": 0.42, "unenhanced_sommerfeld_coefficient_mJ_per_K2_per_mol_of_atoms": 0.99, "density_g_per_cm3": 7.38, "volume_Å3_per_atom": 19.55, "magnetic_order": "none", "dimensions_of_bonding": 3, "is_polar": false, "nearest_neighbours_Å": {"Zr–N": 2.21, "Zr–In": 3.12}, "neighbours": {"Zr1": "2 N at 2.21 Å (178° apart), 8 Zr (4 at 3.12, 2 at 3.18 and 2 at 3.24 Å) and 4 In (2 at 3.14 and 2 at 3.20 Å)", "Zr2": "1 N at 2.34 Å, 6 In (4 at 3.12 and 2 at 3.27 Å) and 6 Zr (2 at 3.18, 2 at 3.23 and 2 at 3.24 Å)", "In": "10 Zr at 3.12 to 3.27 Å and 2 In at 3.32 Å [cuboctahedron]", "N": "6 Zr (4 at 2.21 and 2 at 2.34 Å) [NZr₆ octahedron]"}, "lowest_mixture_of_other_formulas": [{"formula": "Zr3InN", "space_group": "Cmcm", "share_of_atoms": 0.714, "formation_energy_eV_per_atom": -1.06, "structure_is_by_analogy": true}, {"formula": "ZrIn", "space_group": "P4/mmm", "share_of_atoms": 0.286, "formation_energy_eV_per_atom": -0.434, "structure_is_from": "the Materials Project"}], "energy_above_that_mixture_meV_per_atom": 52}, "notes_on_the_results": {"notes": ["No lower state came from starting with parallel or opposed spins."]}, "run_times": {"relaxation_and_ground_state": ["The learned potential PET-MAD, first guess at the structure, which DFT may not use (14 atoms): 10 s on 4 vCPUs (Intel Xeon).", "r²SCAN single point, 9 runs (14 atoms): from 13 s (128 k-points, light settings) to 37 s (128 k-points, spin-polarised, light settings) on 4 vCPUs (AMD EPYC), summing to 3.8 min.", "r²SCAN single point, 3 runs (spin-polarised, light settings): from 14 s (14 atoms, 128 k-points) to 40 s (28 atoms, 100 k-points) on 16 vCPUs (AMD EPYC), summing to 85 s.", "r²SCAN relaxation (14 atoms, 144 k-points, 5 steps): 10 s on 16 vCPUs (AMD EPYC).", "r²SCAN single point with band energies (14 atoms, 243 k-points, bands at 127 k-points): 15 s on 16 vCPUs (AMD EPYC).", "Together these used 45 vCPU-minutes."]}}